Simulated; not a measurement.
{"formula": "Y4Bi2AsSe", "space_group": "P2/m", "property": "optical response and colour of a metal", "method": {"name": "r²SCAN+rVV10", "program": "dft", "known_error": "In our tests on 21 metals, its reflectance near 633 nm missed the measured one by 4 percentage points in the median, but by 19 to 28 in copper, TiN and AuAl₂, and in an earlier test by 38 in VN."}, "notes": ["The spectrum is that of independent particles, without local fields or spin–orbit coupling. The free electrons' damping isn't calculated, but taken as 0.1 eV. The transitions between bands are smeared by 0.1 eV, and their lifetimes, which would smooth peaks and dips, are left out.", "A reflectance is a flat surface's at normal incidence, and the colour is that of its mirror reflection in daylight. They and ε are means over polarisations. The film is free-standing and has that mean ε, and the sunlight is AM1.5G. The sphere is far smaller than the wavelength, and a value for a range is a mean over photon energy.", "The lowest plasmon is taken as the first energy at which ε₁ rises through zero with an ε₂ under 2, or under 5 if that zero is sharp. The strongest peak of energy loss can lie far higher. Over 8 eV ε₁ often grazes zero, so the plasmon can be many eV wide, and another zero could have counted. Its energy hasn't been tested against measurement."], "values": {"unscreened_plasma_energy_of_free_electrons_eV": 3.46, "least_unscreened_plasma_energy_over_polarisations_eV": 3.33, "polarisation_of_plasmon_and_onset": "none, as they are those of the mean ε", "lowest_plasmon_eV": 15.61, "interband_onset_eV": null, "reflectance_percent": {"450 nm": 38, "550 nm": 34, "633 nm": 34, "650 nm": 35}, "permittivity_at_633_nm": {"ε1": 8.1, "ε2": 8.8}, "interband_ε2": {"0.5 eV": 1.6, "0.75 eV": 0.99, "1 eV": 4.0, "1.25 eV": 5.8, "1.5 eV": 7.4, "2 eV": 8.5, "3 eV": 12, "5 eV": 9.1}, "colour_CIELAB": {"L*": 65, "a*": 2, "b*": -5, "C*": 5}, "sunlight_absorbed_by_an_opaque_piece_percent": 62, "daylight_through_a_10_nm_film_percent": 42, "width_of_hyperbolic_range_eV": 0.0, "absorption_of_a_small_sphere_in_water_um2_per_um3": {"400 to 700 nm": 11, "700 to 1350 nm": 6.0}, "mean_interband_ε2_from_800_to_2500_nm": 3.9}, "structure": {"cell": {"a": 7.374, "b": 4.256, "c": 7.417, "beta": 109.38}, "sites": [["Y", "2m", 0.2386, 0, 0.73], ["Y", "2n", 0.2499, 0.5, 0.2669], ["Bi", "1a", 0, 0, 0], ["Bi", "1e", 0.5, 0.5, 0], ["As", "1f", 0, 0.5, 0.5], ["Se", "1g", 0.5, 0, 0.5]], "relaxed_in": "r²SCAN+rVV10", "starting_structure": "a calculated one from the Alexandria database"}, "ground_state": {"method": "r²SCAN+rVV10", "program": "dft", "energy_above_hull_meV_per_atom": 42, "magnetic_order": "none"}, "notes_on_the_results": {"notes": ["The free electrons' plasma energy is 3.46 eV (3.5 along b, 3.5 at 6° from a and 3.3 nearly perpendicular to the ab plane). The mean ε₁ first rises through zero at 0.86 eV, but with an ε₂ of 3.9 that is too damped to count as a plasmon. With such a loss a zero counts only if its width is under a fifth of its energy, and this one's width is 0.17 eV, which depends on the assumed damping. The lowest zero that is sharp, or has little loss, is the plasmon at 15.61 eV.", "Up to 8 eV, the mean ε₂ of the transitions between bands has a local peak of 12 at 3.0 eV. It is already over 1 at 0.3 eV, the lowest energy that is looked at, so no onset is given. A clear window, in which it stays under 1 just above the plasmon, is looked for only where the plasmon lies under 5 eV.", "At 633 nm, depending on the polarisation, the reflectance runs from 32 to 39%, a contrast of 7 points.", "Between 0.5 and 5 eV, a small sphere of it in water absorbs with its most prominent peak at 0.79 eV, where its cross-section for each volume is 24 μm² per μm³ and ε is −3.3 + 2.7i for the polarisation that absorbs most. By 5 eV that cross-section has risen further, to 48. The sphere's plasmon needs ε₁ near −3.5 and a small ε₂.", "From 5.05 eV to 5.63 eV, ε₁ is negative for one polarisation and positive for another, and that is the widest of several such stretches. But to count as hyperbolic it has to be larger in size than ε₂ in both, and no such range is 0.05 eV wide. Within that stretch it comes nearest at 5.28 eV, where ε is −0.40 + 8.4i at 34° from c and 0.60 + 8.9i at 15° from a."]}, "run_times": {"this_property": ["r²SCAN+rVV10 single point with independent-particle optics (8 atoms, 250 k-points, 135 bands, k·p interpolation between the k-points): 43 s on 16 vCPUs (AMD EPYC)."]}}